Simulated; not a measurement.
{"formula": "SmAsO4", "space_group": "I4_1/amd", "property": "Seebeck coefficient against doping and temperature", "of": {"carriers": "electrons"}, "method": {"name": "Boltzmann equation at a constant relaxation time, on HSE06's bands without spin–orbit coupling, as our own script fitted them to its levels and r²SCAN's", "program": "Our DFT code and BoltzTraP2 26.3.1", "known_error": "In our only tests with gaps over 1 eV in r²SCAN, on three oxides and TiCoSb, whose gaps reach 2.2 eV, it fell short of all 14 measured coefficients, typically by a third. Those tests were with spin–orbit coupling."}, "notes": ["BoltzTraP2 interpolated the bands from 131 k-points that symmetry leaves distinct, and misses further points near the edges by about 2 meV.", "Each mass is that of one parabolic band with as many electrons and the same conductivity or Seebeck coefficient.", "The values without an axis are for grains of all orientations side by side.", "While one sign of carrier conducts, the coefficient depends on how the relaxation time changes with energy, and not on its length. The second set of values has scattering in proportion to the density of states, which in doped crystals missed measurements by more, nearly always falling short, and sometimes had the wrong sign.", "Doping only moves the Fermi level in the static crystal's bands, which is crude at 10²¹ per cm³. Phonon drag and polarons are left out, and whether the crystal can be so doped or so heated isn't calculated.", "The remaining notes are on the crystal's structure and ground state.", "Sm is calculated as trivalent, with its 4f electrons held in the core, so their moment and levels are left out. Its PAW file is pslibrary's, regenerated with an added f projector that was set by agreement with VASP.", "Sm's empty 4f level may really lie below the conduction band, and narrow the gap.", "The gap in r²SCAN is usually too narrow, unless a real 4f level lies inside it."], "caution": "Some of these results are doubtful; see the notes after them.", "values": {"net_doping_per_cm3": [1e+18, 1e+19, 1e+20, 1e+21], "seebeck_coefficient_microvolt_per_K": {"300 K": [-392, -202, -63, null], "600 K": [-482, -287, -117, null], "900 K": [-537, -341, -160, null]}, "seebeck_coefficient_with_scattering_by_density_of_states_microvolt_per_K": {"300 K": [-342, -159, -39, null], "600 K": [-432, -239, -78, null], "900 K": [-484, -288, -111, null]}, "seebeck_coefficient_by_axis_microvolt_per_K": {"a": {"300 K": [-392, -202, -63, null], "600 K": [-482, -287, -116, null], "900 K": [-537, -340, -159, null]}, "c": {"300 K": [-392, -202, -64, null], "600 K": [-483, -288, -117, null], "900 K": [-538, -341, -160, null]}}, "conductivity_over_relaxation_time_1e18_per_ohm_m_s": {"300 K": [0.061, 0.6, 5.7, null], "600 K": [0.058, 0.58, 5.6, null], "900 K": [0.056, 0.56, 5.4, null]}, "conductivity_over_relaxation_time_by_axis_1e18_per_ohm_m_s": {"a": {"300 K": [0.06, 0.6, 5.6, null], "600 K": [0.058, 0.58, 5.5, null], "900 K": [0.056, 0.56, 5.3, null]}, "c": {"300 K": [0.061, 0.61, 5.8, null], "600 K": [0.059, 0.59, 5.6, null], "900 K": [0.057, 0.57, 5.5, null]}}, "fermi_level_above_the_conduction_band_bottom_eV": {"300 K": [-0.05, 0.02, 0.16, null], "600 K": [-0.16, -0.03, 0.15, null], "900 K": [-0.29, -0.11, 0.12, null]}, "conductivity_mass_in_electron_masses": {"300 K": [0.46, 0.47, 0.5, null], "600 K": [0.48, 0.48, 0.51, null], "900 K": [0.5, 0.5, 0.52, null]}, "seebeck_mass_in_electron_masses": {"300 K": [0.45, 0.45, 0.46, null], "600 K": [0.46, 0.46, 0.47, null], "900 K": [0.47, 0.47, 0.48, null]}, "highest_power_factor_over_relaxation_time_1e10_W_per_m_K2_s": {"300 K": 2.8, "600 K": 7.6, "900 K": 15}, "doping_at_that_power_factor_per_cm3": {"300 K": 3e+19, "600 K": 7e+19, "900 K": 7e+20}, "seebeck_coefficient_at_that_power_factor_microvolt_per_K": {"300 K": -131, "600 K": -136, "900 K": -73}, "with_a_coefficient_of_at_least_100_microvolt_per_K": {"highest_power_factor_over_relaxation_time_1e10_W_per_m_K2_s": {"900 K": 14}, "doping_at_that_power_factor_per_cm3": {"900 K": 2e+20}, "seebeck_coefficient_at_that_power_factor_microvolt_per_K": {"900 K": -127}}, "gap_of_these_bands_eV": 6.09}, "structure": {"origin_choice": 2, "cell": {"a": 7.204, "c": 6.389}, "sites": [["Sm", "4a", 0, 0.75, 0.125], ["As", "4b", 0, 0.25, 0.375], ["O", "16h", 0, 0.0706, 0.2048]], "relaxed_in": "r²SCAN", "starting_structure": "a calculated one from the Materials Project"}, "ground_state": {"method": "r²SCAN", "program": "our DFT code", "energy_above_hull_meV_per_atom": 0, "magnetic_order_without_4f_moments": "none"}, "notes_on_the_results": {"notes": ["The bands are r²SCAN's, corrected by a fit to HSE06's own levels at 54 k-points. Near the edges the fit misses a point that is left out of it by about 3 meV, on average.", "The bands have a gap of 6.09 eV, against a gap of 4.85 eV in r²SCAN. The 4f electrons of Sm are held in the core. That leaves out their moments, which would scatter the carriers, and their levels, which may lie in the gap and trap them.", "Within 0.3 eV of their bottom, the conduction bands have minima at Γ (one valley).", "These bands leave out spin–orbit coupling, which our DFT code can't give with the PAW files that we made to hold 4f in the core. It would change the coefficient wherever it splits or moves a band's edge. In VASP's r²SCAN, the bands have a gap of 4.78 eV with it, and a gap of 4.79 eV without.", "A null Seebeck coefficient at one doping is where the Fermi level would lie over 0.5 eV beyond the gap, which wasn't calculated.", "The highest power factor is sought among the dopings of 10¹⁷ to 10²¹ per cm³ that give the coefficient the carriers' own sign, and leave the Fermi level within 0.5 eV of the gap. At 900 K it is still rising at one of those limits. At 900 K its coefficient is under 100 μV/K in size, so the carriers' own conduction of heat would leave a poor thermoelectric."]}, "run_times": {"this_property": ["Our DFT code, r²SCAN single point with band energies, 4 runs (12 atoms, 4×4×4 k-mesh): from 9 s (bands at 6 k-points) to 21 s (bands at 98 k-points) on 4 vCPUs (Intel Xeon), summing to 59 s.", "Gaussian-process model of a hybrid's correction to the bands, 3 runs: 1 s each on 4 vCPUs (AMD EPYC), summing to 3 s.", "Our DFT code, HSE06 single point with band energies, 2 runs (12 atoms, 3×3×3 k-mesh, light settings): 2.3 min (bands at 20 k-points) and 2.8 min (bands at 28 k-points) on 16 vCPUs (Intel Xeon).", "BoltzTraP2, band interpolation and Boltzmann transport (12 atoms, 12 bands, 131 irreducible k-points): 4 s on 4 vCPUs (AMD EPYC).", "BoltzTraP2, band interpolation and search for valleys (12 atoms, 12 bands, 131 irreducible k-points): 2 s on 4 vCPUs (AMD EPYC).", "Together these used 87 vCPU-minutes."]}}